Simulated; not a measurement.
{"formula": "GaSn2Bi", "space_group": "P4/mmm", "property": "orbital make-up of the electronic states", "method": {"name": "r²SCAN+rVV10, with Löwdin's projections of the states", "program": "our DFT code", "known_error": "In our tests on 61 crystals, our DFT code and VASP agreed within 0.05 eV on a centre and 1 point on a share nine times in ten, but another choice of orbitals often changes a share by 10 to 60% of itself, and typically moves a centre by 0.1 eV, or by 0.3 for an early metal's d and 0.7 for a metal's p."}, "notes": ["Our DFT code projects the states on free atoms' orbitals, made orthogonal by Löwdin's method, and our own script averages over energy, so counts and shares are approximate.", "A shell's centre is the mean energy of the middle 80% of its filled states, over all its element's atoms, and its marks are the means around their 10% and 90% points. Its count includes its share of the bonds, so a formally empty shell has one too.", "Energies are from the Fermi level, and states are counted down to −17 eV. A shell may have gaps between its marks, so its centre is a mean and needn't be a level. Weight in a distant band can pull a mark far out, and the centre too.", "Densities of states are of both spins, and are converged to about 5%, except beside narrow peaks and in dips. Those at the Fermi level are averaged over about 0.1 eV, so beside a steep edge they take in its tail.", "The rest of the states lies in shells that aren't named, such as most elements' outer s, or in no orbital, as between the atoms.", "These states are calculated without spin–orbit coupling, which would split Bi 6p and Sn 5p."], "caution": "The crystal's structure or ground state is in some doubt; see the notes after the results.", "values": {"filled_shells": {"Ga 4s": {"electrons_per_atom": 1.7, "centre_eV": -4.84, "lower_mark_eV": -8.1, "upper_mark_eV": -1.1}, "Ga 4p": {"electrons_per_atom": 1.6, "centre_eV": -4.07, "lower_mark_eV": null, "upper_mark_eV": -0.7}, "Sn 5s": {"electrons_per_atom": 1.7, "centre_eV": -6.5, "lower_mark_eV": -9.5, "upper_mark_eV": -1.7}, "Sn 5p": {"electrons_per_atom": 2.2, "centre_eV": -3.4, "lower_mark_eV": -9.1, "upper_mark_eV": -0.6}, "Bi 6s": {"electrons_per_atom": 1.8, "centre_eV": -10.75, "lower_mark_eV": -12.3, "upper_mark_eV": -4.7}, "Bi 6p": {"electrons_per_atom": 2.9, "centre_eV": -3.14, "lower_mark_eV": -7.9, "upper_mark_eV": -0.6}}, "states_at_the_fermi_level_per_eV_per_atom": 0.42, "mean_states_per_eV_per_atom_in_ranges_from_the_fermi_level": {"−1.5 to 0 eV": 0.48, "−0.3 to 0 eV": 0.42, "0 to 0.3 eV": 0.41, "0 to 1.5 eV": 0.51}, "shares_at_the_fermi_level_percent": {"Sn 5p": 42, "Bi 6p": 27, "Ga 4p": 12, "Sn 5s": 8, "Ga 4s": 7, "Bi 6s": 2, "the rest": 3}, "states_at_the_fermi_level_per_eV_per_atom_of_its_element": {"Ga 4s": 0.11, "Ga 4p": 0.2, "Sn 5s": 0.065, "Sn 5p": 0.35, "Bi 6s": 0.032, "Bi 6p": 0.45}}, "structure": {"cell": {"a": 4.634, "c": 4.897}, "sites": [["Ga", "1a", 0, 0, 0], ["Sn", "2e", 0, 0.5, 0.5], ["Bi", "1c", 0.5, 0.5, 0]], "relaxed_in": "r²SCAN+rVV10", "starting_structure": "a calculated one from the Alexandria database"}, "ground_state": {"method": "r²SCAN+rVV10", "program": "our DFT code", "energy_above_hull_meV_per_atom": 208, "magnetic_order": "none"}, "notes_on_the_results": {"notes": ["Part of Ga 4p lies far down, among the s bands, which pull its lower mark down to −10.8 eV, so that isn't given as a value.", "Within 1.5 eV of the Fermi level the density of states, per eV and atom and averaged over about 0.1 eV, is highest (0.66) at +1.45 eV. Within 1.5 eV of the Fermi level it is lowest (0.36) at +0.05 eV.", "The remaining notes are on the crystal's structure and ground state.", "The crystal's relaxation moved far from the starting structure."]}, "run_times": {"this_property": ["Our DFT code, r²SCAN+rVV10 single point with density of states (4 atoms, 448 k-points, 14×14×14 k-mesh for the density of states): 28 s on 4 vCPUs (AMD EPYC)."]}}